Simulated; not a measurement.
{"series": "Ions by the loss of CO from RuHₙ(CO), in the gas", "what_changes": "the number of H ligands, n", "about": "These values are gathered from the members' own records, and the series may have further members that aren't given here. A pair of members is compared in the methods that have both. The methods disagree on it if two put it in opposite orders, each by more than any stated margin, and it's otherwise too close to tell if one is within that margin. Signs are counted likewise. A percentage is null where the mean size is within the margin. Agreement between methods doesn't show that they're right.", "quantities": [{"quantity": "the threshold at 0 K of dissociative ionisation, in eV", "methods_and_checks": ["A threshold is the least energy that an electron has to bring for the parts at rest, with no barrier or resonance calculated, and a negative one means that the step gives out energy. Single points in PySCF, in a triple-zeta basis with diffuse functions (quadruple zeta for CCSD(T)), on ωB97X-D3(BJ) structures, with a shared spin–orbit shift and, unless the value is vertical, zero-point energy. A member may never have been made. Each ion has the lowest form that any start reached. Other isomers weren't searched for, and may lie lower. The check that follows covers only the members that are marked as within it. On 16 measured thresholds of dissociative ionisation (of halomethanes, three hydrides and three carbonyls), ωB97M-V is off by a mean of 0.25 eV (2.1%), which passes the limit of 3% that was set beforehand, as do its trends."], "members": [{"member": "e⁻ + Ru(CO) → Ru⁺ + CO + 2 e⁻", "note": "CCSD(T) is unsure, since its triples move it by 0.65 eV for this value. One determinant may give only part of the spin–orbit lowering of the free Ru⁺, so thresholds that produce it may be too high.", "ωB97M-V": 8.79, "PBE0-D3(BJ)": 9.43, "r²SCAN-D4": 9.93, "B2GP-PLYP-D3(BJ)": 9.32, "CCSD(T)": 9.14}, {"member": "e⁻ + RuH(CO) → RuH⁺ + CO + 2 e⁻", "note": "The methods disagree on the spin of RuH⁺: the triplet is lower in ωB97M-V, by up to 0.20 eV. The relaxed RuH⁺ is taken as the quintet in every method. CCSD(T) is unsure, since its triples move it by 0.69 eV for this value.", "ωB97M-V": 10.19, "PBE0-D3(BJ)": 10.53, "r²SCAN-D4": 10.88, "B2GP-PLYP-D3(BJ)": 10.56, "CCSD(T)": 10.32}, {"member": "e⁻ + RuH2(CO) → RuH2⁺ (rearranged) + CO + 2 e⁻", "note": "RuH2⁺ has 1 new H–H contact at a bonding distance (0.82 Å). So this value isn't comparable with an intact ion's. ωB97M-V is 0.42 eV from CCSD(T) for this value, so the main value is unsure. CCSD(T) is unsure, since its triples move it by 0.78 eV for this value.", "ωB97M-V": 9.51, "PBE0-D3(BJ)": 9.99, "r²SCAN-D4": 10.52, "B2GP-PLYP-D3(BJ)": 10.07, "CCSD(T)": 9.94}], "agreement": {"margin": 0.05, "all methods": {"on_each_member's_sign": {"agree": 3, "disagree": 0}, "on_each_pair's_order": {"agree": 3, "disagree": 0}}, "PBE0-D3(BJ) against ωB97M-V": {"on_each_member's_sign": {"agree": 3, "disagree": 0}, "on_each_pair's_order": {"agree": 3, "disagree": 0}, "mean_difference": 0.487, "mean_absolute_difference_as_percent_of_the_mean_size": 5.1, "mean_absolute_difference_in_changes_between_members_as_percent_of_their_mean_size": 21.4}, "r²SCAN-D4 against ωB97M-V": {"on_each_member's_sign": {"agree": 3, "disagree": 0}, "on_each_pair's_order": {"agree": 3, "disagree": 0}, "mean_difference": 0.947, "mean_absolute_difference_as_percent_of_the_mean_size": 10.0, "mean_absolute_difference_in_changes_between_members_as_percent_of_their_mean_size": 32.1}, "B2GP-PLYP-D3(BJ) against ωB97M-V": {"on_each_member's_sign": {"agree": 3, "disagree": 0}, "on_each_pair's_order": {"agree": 3, "disagree": 0}, "mean_difference": 0.487, "mean_absolute_difference_as_percent_of_the_mean_size": 5.1, "mean_absolute_difference_in_changes_between_members_as_percent_of_their_mean_size": 13.6}, "CCSD(T) against ωB97M-V": {"on_each_member's_sign": {"agree": 3, "disagree": 0}, "on_each_pair's_order": {"agree": 3, "disagree": 0}, "mean_difference": 0.303, "mean_absolute_difference_as_percent_of_the_mean_size": 3.2, "mean_absolute_difference_in_changes_between_members_as_percent_of_their_mean_size": 21.4}}}, {"quantity": "the threshold at 0 K of dissociative attachment, with the electron on what remains, in eV", "methods_and_checks": ["A threshold is the least energy that an electron has to bring for the parts at rest, with no barrier or resonance calculated, and a negative one means that the step gives out energy. Single points in PySCF, in a triple-zeta basis with diffuse functions (quadruple zeta for CCSD(T)), on ωB97X-D3(BJ) structures, with a shared spin–orbit shift and, unless the value is vertical, zero-point energy. A member may never have been made. Each ion has the lowest form that any start reached. Other isomers weren't searched for, and may lie lower. Thresholds of attachment aren't checked against measurements."], "members": [{"member": "e⁻ + Ru(CO) → Ru⁻ + CO", "note": "One determinant may give only part of the spin–orbit lowering of the free Ru⁻, so thresholds that produce it may be too high.", "ωB97M-V": 0.96, "PBE0-D3(BJ)": 1.34, "r²SCAN-D4": 1.58, "B2GP-PLYP-D3(BJ)": 1.31, "CCSD(T)": 0.89}, {"member": "e⁻ + RuH(CO) → RuH⁻ + CO", "note": "In ωB97M-V, RuH⁻ is a mixture of spins (⟨S²⟩ is 2.32, against 2.00 for a pure triplet), and no energy is corrected for that.", "ωB97M-V": 1.3, "PBE0-D3(BJ)": 1.66, "r²SCAN-D4": 1.84, "B2GP-PLYP-D3(BJ)": 1.86, "CCSD(T)": 1.43}, {"member": "e⁻ + RuH2(CO) → RuH2⁻ + CO", "ωB97M-V": 1.14, "PBE0-D3(BJ)": 1.67, "r²SCAN-D4": 1.98, "B2GP-PLYP-D3(BJ)": 1.74, "CCSD(T)": 1.45}], "agreement": {"margin": 0.05, "all methods": {"on_each_member's_sign": {"agree": 3, "disagree": 0}, "on_each_pair's_order": {"agree": 2, "disagree": 1}}, "PBE0-D3(BJ) against ωB97M-V": {"on_each_member's_sign": {"agree": 3, "disagree": 0}, "on_each_pair's_order": {"agree": 2, "disagree": 0, "too_close_to_tell": 1}, "mean_difference": 0.423, "mean_absolute_difference_as_percent_of_the_mean_size": 37.4, "mean_absolute_difference_in_changes_between_members_as_percent_of_their_mean_size": 50.0}, "r²SCAN-D4 against ωB97M-V": {"on_each_member's_sign": {"agree": 3, "disagree": 0}, "on_each_pair's_order": {"agree": 2, "disagree": 1}, "mean_difference": 0.667, "mean_absolute_difference_as_percent_of_the_mean_size": 58.8, "mean_absolute_difference_in_changes_between_members_as_percent_of_their_mean_size": 88.2}, "B2GP-PLYP-D3(BJ) against ωB97M-V": {"on_each_member's_sign": {"agree": 3, "disagree": 0}, "on_each_pair's_order": {"agree": 3, "disagree": 0}, "mean_difference": 0.503, "mean_absolute_difference_as_percent_of_the_mean_size": 44.4, "mean_absolute_difference_in_changes_between_members_as_percent_of_their_mean_size": 73.5}, "CCSD(T) against ωB97M-V": {"on_each_member's_sign": {"agree": 3, "disagree": 0}, "on_each_pair's_order": {"agree": 2, "disagree": 0, "too_close_to_tell": 1}, "mean_difference": 0.123, "mean_absolute_difference_as_percent_of_the_mean_size": 15.0, "mean_absolute_difference_in_changes_between_members_as_percent_of_their_mean_size": 111.8}}}]}